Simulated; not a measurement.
{"formula": "Mn5Fe", "space_group": "C2/m", "property": "altermagnetism and spin splitting", "method": {"name": "r²SCAN", "program": "dft", "known_error": "Its classing of a given order agreed with a second analysis for all 137 antiferromagnets in our tests, so it is as sure as the calculated order and structure."}, "notes": ["These values belong to the calculated collinear order, which may well not be the real one, and another order would have others.", "The remaining notes are on the crystal's structure and ground state.", "r²SCAN puts the magnetic metals Cr, Fe and Co too low in energy beside many of their compounds, so one that has been made can seem unstable, most of all where that element is among its competing phases.", "r²SCAN can give a metal moments that are too large, or that the real one lacks, and can choose the wrong order.", "r²SCAN's large moments on Mn made several metals' volumes over 5% too large in our tests."], "caution": "The crystal's structure or ground state is in some doubt; see the notes after the results.", "structure": {"cell": {"a": 9.152, "b": 3.191, "c": 5.805, "beta": 108.25}, "sites": [["Mn", "2a", 0, 0, 0], ["Mn", "4i", 0.3353, 0, 0.659], ["Mn", "4i", 0.338, 0, 0.178], ["Fe", "2c", 0, 0, 0.5]], "relaxed_in": "r²SCAN", "starting_structure": "a calculated one from the Alexandria database"}, "values": {"is_altermagnet": false, "largest_spin_moment_within_a_sphere_μB": 3.69}, "ground_state": {"method": "r²SCAN", "program": "dft", "energy_above_hull_meV_per_atom": 24, "magnetic_order": "antiferromagnetic"}, "notes_on_the_results": {"notes": ["In the calculated order, spins are parallel out to 2.55 Å, and opposed in all of the Mn2–Mn2 pairs at 2.57 Å and in all of the Mn1–Mn3 pairs at 2.60 Å. An element's sites are numbered as they come in the structure. The real crystal's pattern can be another.", "It isn't an altermagnet, since a translation takes one spin's atoms to the other's, which makes the two spins' bands the same at every k-point. None of the orders that were searched is one.", "The remaining notes are on the crystal's structure and ground state.", "The crystal's relaxation moved far from the starting structure.", "The crystal's relaxation began in space group Cm with 6 atoms in the primitive cell, and ended within 0.03 Å of the higher symmetry of space group C2/m."]}}